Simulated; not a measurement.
{"formula": "Mg8CuAu2", "space_group": "Immm", "property": "relaxed structure and formation energy", "method": {"name": "r²SCAN", "program": "our DFT code", "known_error": "On alloys and other crystals with few anions or none in our tests, it missed measured formation enthalpies by 0.05 eV per atom and volumes by 1.5% on average. Its competing phases and elements may have used any of our builds. Put on one zero, their energies agreed within 0.13 meV per atom in nine of ten, but about one magnetic run in fifty ended in another state."}, "notes": ["A learned potential took the relaxation's first steps, and DFT finished it. No distortion of lower symmetry was looked for, except any that an order of spins or orbitals brings, so the crystal may be unstable against one.", "The values with spin–orbit coupling rest on a further run, with no atom moved. All the others leave it out. In our tests on six compounds, our DFT code and VASP differed by 0.01 eV per atom on average in the coupling's effect on the formation energy.", "The hull is built from a list of measured and predicted phases of these elements, in the same method. Most of those were relaxed by a learned potential and then loosely by DFT, which in a few left the potential's cell as it was.", "In our tests the cohesive energies of 22 transition metals missed by 0.4 eV per atom on average, and a compound carries its elements' errors in proportion.", "The states at the Fermi level are averaged over about 0.1 eV.", "A label such as Mg1 counts that element's sites, in the structure's order.", "The formation energy is relative to hcp Mg, fcc Cu and fcc Au.", "Our list of phases has no other structure of this formula, so none was compared."], "values": {"formation_energy_eV_per_atom": -0.277, "energy_above_hull_meV_per_atom": 64, "cohesive_energy_eV_per_atom": 2.5, "band_gap_eV": 0.0, "states_at_fermi_level_per_eV_per_atom": 0.32, "unenhanced_sommerfeld_coefficient_mJ_per_K2_per_mol_of_atoms": 0.74, "density_g_per_cm3": 5.15, "volume_Å3_per_atom": 19.11, "magnetic_order": "none", "formation_energy_with_spin_orbit_eV_per_atom": -0.291, "band_gap_with_spin_orbit_eV": 0.0, "states_at_fermi_level_with_spin_orbit_per_eV_per_atom": 0.3, "dimensions_of_bonding": 3, "is_polar": false, "nearest_neighbours_Å": {"Mg–Au": 2.79, "Mg–Cu": 2.85}, "neighbours": {"Mg1": "2 Au at 2.79 Å, 7 Mg (1 at 2.87, 2 at 2.92 and 4 at 2.99 Å) and 2 Cu at 3.24 Å", "Mg2": "2 Cu at 2.85 Å, 8 Mg (2 at 2.92, 2 at 3.00 and 4 at 3.08 Å) and 2 Au at 3.05 Å", "Mg3": "3 Au (1 at 2.81 and 2 at 2.83 Å), 1 Cu at 2.87 Å and 8 Mg at 2.99 to 3.33 Å", "Cu": "12 Mg (4 at 2.85, 4 at 2.87 and 4 at 3.24 Å) [cuboctahedron]", "Au": "10 Mg at 2.79 to 3.05 Å"}, "shortest_distances_of_other_pairs_Å": {"Cu–Au": 3.82}, "lowest_mixture_of_other_formulas": [{"formula": "Mg3Au", "space_group": "P6_3cm", "share_of_atoms": 0.727, "formation_energy_eV_per_atom": -0.434, "structure_is_from": "the Materials Project"}, {"formula": "Mg2Cu", "space_group": "Fddd", "share_of_atoms": 0.273, "formation_energy_eV_per_atom": -0.095, "structure_is_from": "the Materials Project"}], "energy_above_that_mixture_meV_per_atom": 64}, "structure": {"cell": {"a": 4.495, "b": 7.531, "c": 12.42}, "sites": [["Mg", "4g", 0, 0.3095, 0], ["Mg", "4i", 0, 0, 0.1414], ["Mg", "8l", 0, 0.2208, 0.3422], ["Cu", "2b", 0, 0.5, 0.5], ["Au", "4j", 0.5, 0, 0.3076]], "relaxed_in": "r²SCAN", "before_relaxation": {"source": "a calculated one from the Alexandria database", "space_group": "Immm", "cell": {"a": 4.481, "b": 7.536, "c": 12.792}, "sites": [["Mg", "4g", 0, 0.3065, 0], ["Mg", "4i", 0, 0, 0.1443], ["Mg", "8l", 0, 0.2231, 0.343], ["Cu", "2b", 0, 0.5, 0.5], ["Au", "4j", 0.5, 0, 0.3092]]}}, "notes_on_the_results": {"notes": ["No moments survive from a start with parallel spins."]}, "run_times": {"relaxation_and_ground_state": ["The learned potential PET-MAD, first guess at the structure, which DFT may not use (11 atoms): 17 s on 4 vCPUs (AMD EPYC).", "Our DFT code, r²SCAN single point, 3 runs (11 atoms): from 15 s (160 k-points, light settings) to 27 s (160 k-points, spin-polarised, light settings) on 4 vCPUs (Intel Xeon), summing to 62 s.", "Our DFT code, r²SCAN single point (11 atoms, 480 k-points): 8 s on 16 vCPUs (AMD EPYC).", "Our DFT code, r²SCAN relaxation, 2 runs (11 atoms): 7 s (192 k-points, 5 steps) and 28 s (480 k-points, 11 steps) on 16 vCPUs (AMD EPYC).", "Our DFT code, r²SCAN single point with band energies (11 atoms, 240 k-points, bands at 193 k-points): 11 s on 16 vCPUs (AMD EPYC).", "Our DFT code, r²SCAN single point with density of states (11 atoms, 135 k-points, 1,080-point k-mesh for the density of states): 7 s on 16 vCPUs (AMD EPYC).", "Our DFT code, r²SCAN+SOC single point with density of states (11 atoms, 135 k-points, 1,080-point k-mesh for the density of states): 28 s on 16 vCPUs (AMD EPYC).", "Together these used 29 vCPU-minutes."]}}